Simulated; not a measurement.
{"material": "amorphous Zn₇₂In₂₃W₅ oxide", "family": "amorphous oxide semiconductors", "design": {"base": "Zn", "second": "W", "second_percent": 5, "third": "In", "third_percent": 23, "fourth": null, "fourth_percent": 0}, "nominal_atomic_percent": {"In": 10.38, "O": 54.85, "W": 2.26, "Zn": 32.51}, "method": "One cell of this glass, which learned potentials quenched from the melt and DFT then relaxed. One cell's values scatter about the glass's. Springs kept the hot anions from pairing. So fast a quench leaves more disorder than a real glass has, and the composition may really crystallise or unmix. VASP then calculated the cells in r²SCAN+rVV10 at one k-point, without spin. A cell counts as relaxed if no force is over 0.15 eV/Å. A learned potential proposes how the ions follow a strain or a field, and directions in which it slides are pinned. That can leave one cell's modulus a fifth too high. The moduli are Voigt's averages, an upper bound. Neighbours are counted within 1.32 times the cation's usual distance to its three nearest anions, and their means are over the cations. The mean bond length averages each kind of bond's median. The formation energy is from the elements' crystals and molecules, whose runs had their own cutoff and k-meshes, with no correction. The electrons' responses are plain r²SCAN's. ε∞ is from our DFT code, by perturbation theory on a 3×3×3 mesh, with the cells as VASP had relaxed them. The ions' part of κ is VASP's, with Born charges from a finite field at one k-point. The spectrum is VASP's, of independent electrons on a 3×3×3 mesh, with the empty bands raised by HSE06's shift. Tauc's line is fitted where α is 30,000 to 200,000 per cm, and no gap is given where it ends well below the cells' lowest transitions. The index is at 633 nm, from our DFT code's ε∞, with that spectrum's dispersion.", "check_against_measurements": {"summary": "Against measurements on dense films and bulk glasses of oxides and oxynitrides, this method's mean error, and its root-mean-square error in a change, were: density 1% low and 5% (45 cases); Young's modulus 18% low and 21% (29 cases); index 1% high and 3% (34 cases); dielectric constant κ 3% low and 37% (76 cases); Tauc gap 13% low and 23% (31 cases, and 1 with no value). Over amorphous materials of all sorts, they were 1% high and 2% for 50 bond lengths, and 1% high and 13% for 53 coordination numbers. No formation energy or thermal conductivity was compared. Those cases had ε∞ from VASP's finite field at one k-point, so the index and κ with our DFT code's ε∞ haven't been compared with measurements.", "properties": {"density": {"bar": "met", "least_change_taken_as_resolved": "12%"}, "Young's modulus": {"bar": "missed, with an error in a change of 21% (23% among films), against a bar of 11% and 64% for predicting no change", "least_change_taken_as_resolved": "26%"}, "refractive index": {"bar": "missed, with an error in a change of 4.1% among films, against a bar of 3.5% and 19% for predicting no change", "least_change_taken_as_resolved": "7%"}, "dielectric constant κ": {"bar": "missed, with an error in a change of 37% (45% among films), against a bar of 15% and 90% for predicting no change", "least_change_taken_as_resolved": "57%"}, "mean bond length": {"bar": "missed, with an error in a change of 2.7% among films, against a bar of 2% and 22% for predicting no change", "least_change_taken_as_resolved": "4%"}, "mean coordination number": {"bar": "missed, with an error in a change of 13% (15% among films), against a bar of 10% and 69% for predicting no change", "least_change_taken_as_resolved": "17%"}}}, "atoms_in_the_cell": {"In": 10, "O": 53, "W": 2, "Zn": 32}, "density_g_per_cm3": 6.207, "youngs_modulus_gpa": 94.457, "mean_coordination": 4.636, "mean_bond_length_angstrom": 2.025, "formation_energy_ev_per_atom": -1.668, "static_dielectric_constant": 14.534, "refractive_index": 2.173, "bulk_modulus_gpa": 104.582, "shear_modulus_gpa": 34.998, "electronic_dielectric_constant": 4.428, "hse06_gap_between_levels_at_gamma_ev": 2.493, "failures": [], "structure_from_the_learned_potential": {"cubic_cell_side_angstrom": 10.628, "positions_angstrom": {"In": [[8.847, 0.213, 0.002], [5.508, 6.411, 4.79], [4.334, 4.174, 2.337], [6.428, 0.445, 2.91], [3.206, 8.787, 8.622], [10.203, 0.061, 2.674], [3.329, 1.232, 7.741], [6.421, 3.047, 9.979], [10.273, 4.599, 4.375], [8.334, 6.657, 6.272]], "O": [[6.882, 7.836, 5.474], [4.795, 7.361, 8.092], [4.17, 7.993, 5.215], [5.766, 6.796, 0.315], [8.922, 6.351, 3.633], [3.022, 3.288, 3.645], [4.336, 10.589, 4.32], [4.179, 5.086, 5.896], [2.905, 8.341, 0.001], [7.669, 1.54, 9.463], [9.6, 5.09, 6.34], [0.051, 5.144, 10.239], [1.025, 1.146, 3.4], [3.17, 5.487, 9.547], [4.238, 9.938, 7.103], [1.992, 10.56, 8.911], [9.747, 3.106, 8.245], [5.314, 10.344, 1.363], [10.31, 1.81, 0.35], [8.002, 6.934, 8.435], [4.845, 3.78, 0.412], [4.801, 1.331, 9.392], [2.315, 0.488, 5.925], [9.637, 10.34, 8.684], [7.321, 0.182, 4.724], [2.108, 2.759, 8.577], [8.626, 6.784, 0.89], [9.753, 8.233, 6.53], [4.719, 2.112, 6.357], [0.374, 7.776, 9.262], [2.025, 8.951, 3.973], [5.951, 5.385, 2.966], [5.679, 2.468, 3.289], [10.031, 9.388, 1.07], [8.362, 0.958, 2.042], [9.706, 8.975, 3.735], [1.254, 6.032, 4.573], [0.972, 3.329, 5.568], [1.985, 8.576, 6.796], [1.637, 5.624, 7.275], [6.982, 9.999, 7.404], [7.94, 3.932, 0.639], [0.401, 7.227, 1.927], [7.313, 9.424, 10.092], [9.783, 0.655, 5.932], [2.611, 2.084, 0.715], [8.691, 3.248, 3.834], [6.876, 4.96, 5.623], [6.455, 4.45, 8.404], [7.475, 8.533, 2.403], [2.878, 5.823, 1.955], [7.505, 2.319, 6.635], [0.205, 3.933, 2.389]], "W": [[9.099, 7.696, 2.466], [3.134, 9.536, 5.251]], "Zn": [[8.987, 1.32, 7.749], [8.501, 1.781, 5.018], [9.652, 3.495, 10.109], [5.613, 3.813, 6.683], [3.189, 3.586, 9.983], [0.462, 9.367, 7.899], [3.802, 6.642, 0.395], [8.787, 9.587, 5.442], [2.469, 4.542, 5.146], [1.357, 6.085, 9.129], [8.318, 8.888, 8.403], [0.794, 7.067, 6.195], [6.231, 0.808, 6.293], [5.716, 8.608, 6.83], [0.779, 1.449, 5.295], [1.633, 2.585, 2.334], [9.427, 6.649, 9.754], [6.226, 8.641, 0.833], [4.076, 0.882, 0.583], [6.278, 0.127, 9.091], [0.899, 5.387, 1.353], [6.89, 3.869, 3.981], [0.739, 3.831, 7.452], [0.997, 8.466, 0.373], [3.589, 5.87, 7.592], [7.035, 5.594, 1.246], [1.255, 1.427, 9.934], [8.242, 3.995, 7.303], [6.211, 6.35, 9.058], [4.124, 1.931, 4.486], [9.09, 2.883, 1.93], [1.944, 7.158, 3.182]]}}, "structure_relaxed_by_dft": {"cubic_cell_side_angstrom": 10.603, "positions_angstrom": {"In": [[8.819, 0.21, 0.011], [5.523, 6.41, 4.772], [4.326, 4.149, 2.331], [6.376, 0.426, 2.908], [3.218, 8.776, 8.607], [10.136, 0.056, 2.708], [3.315, 1.24, 7.724], [6.398, 3.028, 9.946], [10.251, 4.582, 4.362], [8.333, 6.635, 6.253]], "O": [[6.912, 7.848, 5.444], [4.794, 7.356, 8.062], [4.21, 7.994, 5.216], [5.752, 6.779, 0.312], [8.9, 6.328, 3.656], [2.996, 3.289, 3.628], [4.339, 10.578, 4.317], [4.195, 5.079, 5.865], [2.901, 8.332, 0.004], [7.65, 1.523, 9.439], [9.604, 5.071, 6.34], [0.07, 5.127, 10.191], [1.01, 1.133, 3.392], [3.179, 5.478, 9.512], [4.266, 9.938, 7.107], [1.993, 10.535, 8.888], [9.726, 3.068, 8.23], [5.271, 10.302, 1.357], [10.274, 1.805, 0.373], [7.989, 6.902, 8.406], [4.838, 3.774, 0.407], [4.796, 1.338, 9.361], [2.309, 0.476, 5.926], [9.634, 10.319, 8.687], [7.279, 0.189, 4.711], [2.096, 2.756, 8.554], [8.607, 6.757, 0.892], [9.747, 8.215, 6.53], [4.682, 2.123, 6.343], [0.376, 7.765, 9.238], [2.063, 8.926, 3.923], [5.928, 5.384, 2.953], [5.66, 2.47, 3.275], [9.988, 9.363, 1.088], [8.306, 0.947, 2.043], [9.692, 8.935, 3.757], [1.247, 6.017, 4.563], [0.969, 3.317, 5.551], [2.01, 8.557, 6.767], [1.652, 5.606, 7.247], [7.018, 9.982, 7.363], [7.918, 3.912, 0.63], [0.386, 7.212, 1.922], [7.291, 9.393, 10.057], [9.739, 0.636, 5.918], [2.594, 2.09, 0.712], [8.674, 3.241, 3.836], [6.882, 4.978, 5.614], [6.449, 4.441, 8.386], [7.453, 8.52, 2.413], [2.867, 5.795, 1.938], [7.453, 2.327, 6.616], [0.184, 3.941, 2.375]], "W": [[9.082, 7.67, 2.47], [3.129, 9.506, 5.238]], "Zn": [[8.941, 1.295, 7.729], [8.461, 1.775, 5.012], [9.624, 3.494, 10.087], [5.625, 3.796, 6.664], [3.166, 3.587, 9.972], [0.468, 9.357, 7.857], [3.798, 6.628, 0.393], [8.695, 9.535, 5.439], [2.474, 4.533, 5.149], [1.377, 6.096, 9.1], [8.324, 8.855, 8.391], [0.794, 7.051, 6.184], [6.178, 0.8, 6.272], [5.727, 8.598, 6.798], [0.771, 1.435, 5.295], [1.602, 2.584, 2.325], [9.406, 6.626, 9.732], [6.216, 8.609, 0.832], [4.054, 0.883, 0.57], [6.256, 0.113, 9.052], [0.899, 5.376, 1.332], [6.873, 3.865, 3.979], [0.725, 3.831, 7.435], [0.991, 8.472, 0.373], [3.597, 5.856, 7.56], [7.021, 5.574, 1.24], [1.228, 1.425, 9.905], [8.232, 3.986, 7.307], [6.196, 6.334, 9.033], [4.084, 1.939, 4.48], [9.056, 2.869, 1.93], [1.936, 7.127, 3.162]]}}, "run_times": ["r²SCAN response to a field in our DFT code, 4 runs (95 to 101 atoms): 27 to 33 s each on one H100."]}